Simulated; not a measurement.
{"title": "Br₂ breaking the Si–Si dimer bond of (*Si)₂(*SiF)SiF, on Si(100)-(2×1), with one F on each dimer atom", "sort": "cleavage of a dimer bond", "process": "chemical etching, by neutral molecules or atoms in a vacuum, with no ions, light or solvent", "equation": "(*Si)₂(*SiF)SiF + Br₂(g) → (*Si)₂SiBrF + *SiBrF", "notation": "A star marks an atom that is bound to the rest of the solid, a dot a dangling bond, and (g) one molecule or atom in the gas.", "surface": "Si(100)-(2×1), with one F on each dimer atom.", "molecules": ["Br₂, bromine"], "series": [{"series": "A molecule breaks one of a surface atom's bonds (the proton's relay: none; the surface: Si(100)-(2×1), with one F on each dimer atom; the site: 1; the bond: to *SiF (a dimer bond); the atom's end groups: F; the atom's bonds to the solid: 3)", "what_changes": "the etchant", "here": "Br₂"}, {"series": "A molecule breaks one of a surface atom's bonds (the etchant: Br₂; the proton's relay: none; the atom's end groups: F; the atom's bonds to the solid: 3; the kind of bond: one to the solid)", "what_changes": "the surface and its site", "here": "Si(100)-(2×1), with one F on each dimer atom; site 1; (*Si)₂(*SiF)SiF; bond to *SiF (a dimer bond)"}, {"series": "A molecule breaks one of a surface atom's bonds (the etchant: Br₂; the proton's relay: none; the surface: Si(100)-(2×1), with one F on each dimer atom; the site: 1; the atom's end groups at first: F; the kind of bond: one to the solid; the earlier steps' gas: F₂)", "what_changes": "the number of earlier steps on that atom", "here": "0, (*Si)₂(*SiF)SiF, bond to *SiF (a dimer bond)"}], "method": {"slab": "The slab was cut from the bulk crystal, with 7 atomic layers and an H-capped back. The lowest 2 layers and their H are held. For this record DFT relaxed all but the 32 held atoms of the slab's 80 (Si₅₆H₁₆F₈), in a periodic cell of 10.87 by 10.87 Å at 90° (1.18 nm²) that is 27.5 Å high. The cell's sides and the held atoms' places were set beforehand, with our DFT code, another plane-wave PAW code.", "dft": "Plane-wave PAW DFT in VASP 6.6.1, with a cutoff of 500 eV, a 2×2 mesh of k-points shifted from Γ by 0.5 and 0.5 of a step, Gaussian smearing of 0.01 eV and a dipole correction. Each gas is one molecule in a box, at the same cutoff. The PAW datasets are VASP's Br_GW, F_GW_new, H_GW and Si, whose projectors are applied in real space on slabs. Structures were converged on r²SCAN+rVV10's own forces, to 0.03 eV/Å unless a doubt says otherwise, by our optimiser, in which a learned potential only chooses the next point. Each energy is then a single point from a fresh start, with its total moment held at a whole number. Where a closed shell on a slab had orbitals that polarise easily, or a narrow gap, a start with opposed moments was tried too, and a triplet if that won, if the gap was narrow or, in r²SCAN+rVV10, if one atom had filled and empty levels close together. A molecule with a small gap was tried at other total moments. Other methods began from r²SCAN+rVV10's moments, and on a slab kept an open shell's total. The lowest state is given, and that search can miss a lower one. The values in HSE06-D3(BJ), rev-vdW-DF2 and RPBE are such single points on r²SCAN+rVV10's structures, and not those methods' own minima or saddles. RPBE has no dispersion term, so can put a state that dispersion binds, as it does a large adsorbed molecule, far too high. Short launches in RPBE start each run, seed its spins, and print the charges of r²SCAN+rVV10's orbitals, which they then hold still. Their energies and forces, of which VASP can warn, aren't used. HSE06's exact exchange is on VASP's coarser grid (PRECFOCK = Fast), which by an estimate puts about 1% of such cases off by 0.02 to 0.05 eV, or over 10% of a small value.", "search": "Paths were searched with the potential PET-MAD (PET-MAD-S 1.6, learned from r²SCAN without spin), with D3(BJ) added. From 1 choice of reacting atoms it relaxed 110 poses with the bonds half made, tried to climb from 9 of them to saddles, and drove the bonds from 10 other starts, and found 13 paths, repeats included. The lowest paths, if any, were then tried in DFT. Each saddle has a negative curvature in DFT, and was followed down on both sides. A lower path, or another reaction altogether, may exist. Any barrier between the gas and the path's start wasn't searched for in DFT. Beside those counts, a second search from 22 new starts, with another learned potential, offered DFT no further path. Paths that begin after some other reaction were refused. That was so for 1 of the first search's tries, so another reaction may come first. The lowest product was also sought by a second search, from new starts. Products with no other broken bond were also sought from every side of the bond. The searches for paths gave DFT none of this step. In a further try DFT started again from 3 saddles of earlier searches, with the product at any like bond now counting. Of 3 starts, 3 gave the step's new bonds with no other change, and none took the etchant to another atom or bond. The path that is given came from that try.", "clusters": "A value “on a cluster” is the slab's in HSE06-D3(BJ), plus the named method's less HSE06-D3(BJ)'s on H12Br2F2Si9, which is cut from each structure around the reacting atoms, with H on its 12 cut bonds. A gas is its own cluster. Those runs are PySCF's, all-electron and scalar-relativistic (X2C), with density fitting and no counterpoise correction. The functionals are in x2c-TZVPPall with added diffuse functions, and the VV10 and rVV10 terms are evaluated on densities that were converged without them. Whatever the cluster leaves out, such as most of a molecule's binding by dispersion, stays the hybrid's. As a test of the cut, the change from r²SCAN+rVV10 to HSE06-D3(BJ) in the barrier differs by 0.00 eV between cluster and slab, or 1% of that value. In six steps of deposition, ωB97M-V's values on a cluster lay a mean 0.07 eV (6%) from its values on the whole slab in our DFT code, mostly binding more, and 0.19 eV (25%) for one adsorption.", "zero_point_terms": "They are harmonic, from the vibrations of 10 atoms at and around the reacting bonds, with all the others held. DFT's are from central differences of 0.03 Å, which soften the turning of an X–H, so that a free H₂'s or HF's reads up to about 200i cm⁻¹. "}, "known_errors": ["Where 17 saddles from the same search were set against experiments, mostly for small molecules on silicon and metals, r²SCAN+rVV10's energy from the gas was off by 0.38 eV on average (70% of their mean size), and too low in 16. Against seven measured activation energies of eliminations from silanes, halodisilanes and germanes in the gas, r²SCAN+rVV10 with zero-point terms was off by 0.18 eV on average (8%), and missed our mark on the changes between like reactions (0.28 eV off, or about 100% of their mean size). On those molecules ωB97M-V (7%) and CCSD(T) (5%) met our marks. The highest step of one atom's removal didn't predict the measured activation energies of eight whole etches of Si and SiO₂, and missed our mark. Three of those, all by halogens or their atoms, had a stage for which no path to a stable product was found, and the other five were off by 0.8 eV on average (about 80%). These checks, and any counts of repeated searches, are from calculations in our DFT code, another code. The quickest 26 of 28 steps that were searched afresh in both codes had the same sort of outcome, though in one a search found only a part of the path. Their r²SCAN+rVV10 barriers and other energies differed by a mean 0.018 eV (under 2%), and by at most 0.05 eV but for two reaction energies (0.13 and 0.28 eV), whose searches probably found different products. The other 2 weren't compared.", "In a random 44 steps with a whole barrier, a harder search from another seed moved that by a mean 0.04 eV (3%), and lowered no highest saddle by over 0.05 eV, but in two it found only a barrier 0.3 or 0.5 eV (5 or 48%) higher. Of eight with a partial or stray path, it lowered one by 1.05 eV (75% of those barriers' mean). Of 11 with no barrier, it gave a saddle in one. ", "Energies are electronic ones, extrapolated to no smearing, with no zero-point, thermal or entropy terms and no spin–orbit coupling. They hold for this slab and coverage, and the slab's size wasn't varied for this case."], "doubts": ["In this step both of the molecule's halves form new bonds. A step in which one atom is taken and the rest escapes as a radical wasn't searched, and may be easier.", "Some of these results are doubtful; see the notes after them."], "reacting_bonds": {"mechanism_searched": "The reacting Si atom gains Br, and the Si atom from which it parts gains Br.", "site_and_mechanism": "directly", "bonds_to_form": ["Si49–Br81", "Si52–Br82"], "bonds_to_break": ["Br81–Br82", "Si49–Si52"]}, "outcome": "One saddle was found on the path. At the saddle the atoms of one new bond are still 5.0 Å apart. The molecule's second half reaches its atom only as the structure relaxes, on a stretch where no other spin state was tried. It may well land elsewhere, or escape.", "values": [{"quantity": "barrier", "definition": "The energy of the saddle less that of the path's start.", "eV": {"r²SCAN+rVV10": 0.33, "HSE06-D3(BJ)": 0.44, "rev-vdW-DF2": 0.23, "RPBE": 0.52, "ωB97M-V on a cluster": 0.69}, "agreement": "The slab's 3 methods with dispersion span 0.21 eV, or 64% of r²SCAN+rVV10's value.", "zero_point_term_to_add_eV": {"r²SCAN+rVV10": -0.01}}, {"quantity": "saddle's energy from the gas", "definition": "The energy of the saddle less that of the reactants apart. It's negative where the saddle lies below the gas's level.", "eV": {"r²SCAN+rVV10": 0.08, "HSE06-D3(BJ)": 0.18, "rev-vdW-DF2": 0.02, "RPBE": 0.7, "ωB97M-V on a cluster": 0.46}, "agreement": "The slab's 3 methods with dispersion agree on the sign, and span 0.16 eV. RPBE, without dispersion, has the same sign as r²SCAN+rVV10.", "zero_point_term_to_add_eV": {"r²SCAN+rVV10": 0.0}}, {"quantity": "reverse barrier", "definition": "The energy of the saddle less that of the path's end.", "eV": {"r²SCAN+rVV10": 2.93, "HSE06-D3(BJ)": 2.93, "rev-vdW-DF2": 2.54, "RPBE": 2.22, "ωB97M-V on a cluster": 3.31}, "agreement": "The slab's 3 methods with dispersion span 0.39 eV, or 13% of r²SCAN+rVV10's value.", "zero_point_term_to_add_eV": {"r²SCAN+rVV10": -0.04}}, {"quantity": "largest rise", "definition": "Each method's own largest rise from one state to a later one, between the reactants and the products, among the states that it calculated. In r²SCAN+rVV10 it's from the path's start to the saddle.", "eV": {"r²SCAN+rVV10": 0.33, "HSE06-D3(BJ)": 0.44, "rev-vdW-DF2": 0.23, "RPBE": 0.7, "ωB97M-V on a cluster": 0.69}, "agreement": "The slab's 3 methods with dispersion span 0.21 eV, or 64% of r²SCAN+rVV10's value.", "zero_point_term_to_add_eV": {"r²SCAN+rVV10": -0.01}}, {"quantity": "adsorption energy", "definition": "The energy of the path's start less that of the reactants apart. It's negative where the gas binds, before it reacts. Only places near the reacting sites were searched.", "eV": {"r²SCAN+rVV10": -0.25, "HSE06-D3(BJ)": -0.25, "rev-vdW-DF2": -0.21, "RPBE": 0.18, "ωB97M-V on a cluster": -0.23}, "agreement": "The slab's 3 methods with dispersion agree on the sign, and span 0.04 eV, or 16% of r²SCAN+rVV10's value. RPBE, without dispersion, has the opposite sign to r²SCAN+rVV10.", "zero_point_term_to_add_eV": {"r²SCAN+rVV10": 0.01}}, {"quantity": "reaction energy", "definition": "The energy of the path's end less that of the reactants apart. It's negative where the step releases energy. The product is the minimum in which this path ends, and may not be the lowest.", "eV": {"r²SCAN+rVV10": -2.85, "HSE06-D3(BJ)": -2.75, "rev-vdW-DF2": -2.52, "RPBE": -1.52, "ωB97M-V on a cluster": -2.85}, "agreement": "The slab's 3 methods with dispersion agree on the sign, and span 0.33 eV, or 12% of r²SCAN+rVV10's value. RPBE, without dispersion, has the same sign as r²SCAN+rVV10.", "zero_point_term_to_add_eV": {"r²SCAN+rVV10": 0.03}}, {"quantity": "reaction energy to the lowest product found", "definition": "The same equation's energy, to the lowest product of a separate search over sites and conformers, which a learned potential proposed and DFT relaxed. No path to that product was calculated. This case's series take this value. Its route or site: directly. In it Si49 is bonded to F73, Br81, Si48 and Si41; Si52 is bonded to F76, Br82, Si43 and Si44; Br81 is bonded to Si49; Br82 is bonded to Si52.", "eV": {"r²SCAN+rVV10": -3.02, "HSE06-D3(BJ)": -2.93, "rev-vdW-DF2": -2.7, "RPBE": -1.66}, "agreement": "The slab's 3 methods with dispersion agree on the sign, and span 0.32 eV, or 11% of r²SCAN+rVV10's value. RPBE, without dispersion, has the same sign as r²SCAN+rVV10."}], "rate_constants": {"about": "log₁₀ of rates in s⁻¹ over one saddle at one site, by harmonic transition-state theory. Each takes its method's energies, and r²SCAN+rVV10's quantum vibrations of the atoms that the zero-point terms cover, with those under 50 cm⁻¹ raised to that. The spread is that of the methods with dispersion. It isn't the whole error, since tunnelling, other paths, anharmonic motion and the other atoms' entropy are left out. None is given where a barrier is too low for the theory, or from a molecule that the method binds by under 3kT. They haven't been checked against measurements, and aren't rates of growth or etching.", "tables": [{"of": "From the gas over the saddle. It's for a free site and an ideal gas at 1 Torr, and holds while adsorbed molecules mostly desorb again. None is given where they would mostly fill the site.", "rates": [{"celsius": 25, "log10_per_second": {"r²SCAN+rVV10": 0.0, "HSE06-D3(BJ)": -1.7, "rev-vdW-DF2": 1.0, "RPBE": -10.5, "ωB97M-V on a cluster": -6.4}, "spread_in_decades": 7.4}, {"celsius": 250, "log10_per_second": {"r²SCAN+rVV10": 0.9, "HSE06-D3(BJ)": -0.1, "rev-vdW-DF2": 1.5, "RPBE": -5.1, "ωB97M-V on a cluster": -2.7}, "spread_in_decades": 4.2}, {"celsius": 600, "log10_per_second": {"r²SCAN+rVV10": 1.5, "HSE06-D3(BJ)": 0.9, "rev-vdW-DF2": 1.9, "RPBE": -2.1, "ωB97M-V on a cluster": -0.7}, "spread_in_decades": 2.6}]}, {"of": "From the path's start over the saddle. The molecule can desorb instead, so this doesn't rank gases by how readily they react.", "rates": [{"celsius": 25, "log10_per_second": {"r²SCAN+rVV10": 6.8, "HSE06-D3(BJ)": 5.0, "rev-vdW-DF2": 8.4, "RPBE": null, "ωB97M-V on a cluster": 0.7}, "spread_in_decades": 7.7}, {"celsius": 250, "log10_per_second": {"r²SCAN+rVV10": 9.1, "HSE06-D3(BJ)": 8.1, "rev-vdW-DF2": 10.0, "RPBE": null, "ωB97M-V on a cluster": 5.6}, "spread_in_decades": 4.4}, {"celsius": 600, "log10_per_second": {"r²SCAN+rVV10": 10.4, "HSE06-D3(BJ)": 9.8, "rev-vdW-DF2": null, "RPBE": null, "ωB97M-V on a cluster": null}}]}, {"of": "Backwards from the path's end over the saddle.", "rates": [{"celsius": 25, "log10_per_second": {"r²SCAN+rVV10": -36.1, "HSE06-D3(BJ)": -36.2, "rev-vdW-DF2": -29.5, "RPBE": -24.1, "ωB97M-V on a cluster": -42.5}, "spread_in_decades": 13.0}, {"celsius": 250, "log10_per_second": {"r²SCAN+rVV10": -14.9, "HSE06-D3(BJ)": -15.0, "rev-vdW-DF2": -11.1, "RPBE": -8.1, "ωB97M-V on a cluster": -18.6}, "spread_in_decades": 7.5}, {"celsius": 600, "log10_per_second": {"r²SCAN+rVV10": -3.6, "HSE06-D3(BJ)": -3.7, "rev-vdW-DF2": -1.4, "RPBE": 0.5, "ωB97M-V on a cluster": -5.8}, "spread_in_decades": 4.4}]}]}, "states": {"about": "All of these are r²SCAN+rVV10's, unless a key names another method. An atom's number is its place in the cell, and a bonded neighbour is any atom within about 1.3 times the sum of the covalent radii, which at a saddle can be a mere contact. Energies count from the surface before the step, with any arriving gas far away. An imaginary wavenumber is from DFT's curvature along a direction that the optimiser's model gave, so its size is roughly a lower limit. A slab's gap and edges are those of the whole thin slab at its k-points, surface states and underside included, so they aren't the material's own. Those points omit Γ, so they can overstate even the slab's gap, and serve only to compare states. Where a molecule has no bound empty level, its LUMO is a state of its box. The dipole is the whole cell's, and is positive where its positive end is on top. Bader's charges are left out where their basins were doubtful, and on a slab with covalent bonds between like atoms, where their signs can mislead. Hirshfeld's are on another scale, and are usually several times smaller. ", "in_order": [{"state": "the surface before the step", "is": "a minimum", "lengths_Å": {"Si49–Si52": 2.42}, "bonded_neighbours_Å": {"Si49": "F73 1.60, Si41 2.35, Si48 2.35, Si52 2.42", "Si52": "F76 1.60, Si44 2.35, Si43 2.35, Si49 2.42"}, "hirshfeld_charges_e": {"Si49": 0.19, "Si52": 0.19}, "gap_eV": {"r²SCAN+rVV10": 1.43, "HSE06-D3(BJ)": 1.88}, "band_edges_from_the_vacuum_eV": {"r²SCAN+rVV10": {"highest_filled": -6.77, "lowest_empty": -5.34}, "HSE06-D3(BJ)": {"highest_filled": -7.13, "lowest_empty": -5.25}}, "dipole_e_Å": -1.02}, {"state": "the arriving gas", "is": "a molecule of Br₂", "lengths_Å": {"Br81–Br82": 2.29}, "bonded_neighbours_Å": {"Br81": "Br82 2.29", "Br82": "Br81 2.29"}, "hirshfeld_charges_e": {"Br81": 0.0, "Br82": 0.0}, "homo_lumo_gap_eV": {"r²SCAN+rVV10": 2.64, "HSE06-D3(BJ)": 3.7}}, {"state": "the path's start", "is": "a minimum", "energy_eV": -0.25, "lengths_Å": {"Si49–Br81": 5.64, "Si52–Br82": 3.77, "Br81–Br82": 2.29, "Si49–Si52": 2.42}, "bonded_neighbours_Å": {"Si49": "F73 1.60, Si41 2.35, Si48 2.35, Si52 2.42", "Si52": "F76 1.61, Si44 2.35, Si43 2.36, Si49 2.42", "Br81": "Br82 2.29", "Br82": "Br81 2.29"}, "hirshfeld_charges_e": {"Si49": 0.18, "Si52": 0.18, "Br81": 0.01, "Br82": 0.04}, "gap_eV": {"r²SCAN+rVV10": 1.43, "HSE06-D3(BJ)": 1.88}, "dipole_e_Å": -0.96}, {"state": "the saddle", "is": "a saddle", "energy_eV": 0.08, "lengths_Å": {"Si49–Br81": 5.03, "Si52–Br82": 2.8, "Br81–Br82": 2.4, "Si49–Si52": 2.68}, "angles_deg": {"Br82–Br81–Si49": 16, "Si52–Si49–Br81": 75, "Br81–Br82–Si52": 152, "Si49–Si52–Br82": 61}, "bonded_neighbours_Å": {"Si49": "F73 1.61, Si48 2.36, Si41 2.37, Si52 2.68, Br82 2.80", "Si52": "F76 1.61, Si43 2.36, Si44 2.37, Si49 2.68, Br82 2.80", "Br81": "Br82 2.40", "Br82": "Br81 2.40, Si49 2.80, Si52 2.80"}, "hirshfeld_charges_e": {"Si49": 0.19, "Si52": 0.19, "Br81": -0.04, "Br82": 0.09}, "gap_eV": {"r²SCAN+rVV10": 1.15, "HSE06-D3(BJ)": 1.66}, "dipole_e_Å": -1.0}, {"state": "the path's end", "is": "a minimum", "energy_eV": -2.85, "lengths_Å": {"Si49–Br81": 2.2, "Si52–Br82": 2.19, "Br81–Br82": 3.43, "Si49–Si52": 4.45}, "bonded_neighbours_Å": {"Si49": "F73 1.62, Br81 2.20, Si41 2.36, Si48 2.36", "Si52": "F76 1.62, Br82 2.19, Si43 2.35, Si44 2.35", "Br81": "Si49 2.20", "Br82": "Si52 2.19"}, "hirshfeld_charges_e": {"Si49": 0.23, "Si52": 0.23, "Br81": -0.03, "Br82": -0.03}, "gap_eV": {"r²SCAN+rVV10": 1.46, "HSE06-D3(BJ)": 1.92}, "dipole_e_Å": -0.79}]}, "structures": {"about": "Positions in Å of the reacting groups and the atoms that hold them, with the vacuum along +z. The minima and saddles are r²SCAN+rVV10's. The slab is periodic in its plane, so two bonded atoms may be printed a cell apart.", "the path's start": "Si41 4.14 6.74 13.70; Si43 4.02 1.41 13.75; Si44 6.74 4.14 13.70; Si48 1.42 4.02 13.74; Si49 3.22 4.95 14.92; Si52 4.94 3.24 14.92; F73 2.85 5.42 16.41; F76 5.40 2.89 16.42; Br81 1.40 2.19 19.50; Br82 3.26 2.60 18.23", "the saddle": "Si41 4.17 6.71 13.68; Si43 4.01 1.41 13.77; Si44 6.71 4.17 13.68; Si48 1.41 4.01 13.77; Si49 3.14 5.04 15.00; Si52 5.04 3.15 15.00; F73 2.62 5.94 16.23; F76 5.93 2.62 16.23; Br81 2.16 2.20 19.04; Br82 3.10 3.12 17.03", "the path's end": "Si41 4.15 6.78 13.74; Si43 4.01 1.36 13.72; Si44 6.79 4.14 13.72; Si48 1.38 4.00 13.75; Si49 2.49 5.67 15.00; Si52 5.63 2.52 14.96; F73 1.34 6.81 14.96; F76 6.77 1.39 15.17; Br81 2.72 5.48 17.18; Br82 5.10 3.02 17.03"}, "notes_on_the_results": {"doubts": ["One of the potential's lowest adsorbed complexes reacted as DFT relaxed it, by this step or another, so there may be a way with no barrier."]}, "run_times": ["search for the step's paths with the learned potential PET-MAD and D3(BJ), 2 runs (82 atoms): 1,911 to 2,041 s each on 16 vCPUs (AMD EPYC, Intel Xeon).", "starts for a second search with the learned potential PET-MAD and D3(BJ), 2 runs (82 atoms): 170 to 242 s each on 8 vCPUs (AMD EPYC).", "searches for saddles and their ends with a learned potential, and not DFT, 2 runs (82 atoms): 171 to 245 s each on one shared H100.", "search for the lowest product with the learned potential PET-MAD and D3(BJ) (82 atoms): 234 s on 16 vCPUs (AMD EPYC).", "single points on a second search's paths with the learned potential PET-MAD and D3(BJ) (82 atoms): 35 s on 4 vCPUs (AMD EPYC).", "single points of a molecule or a capped cluster in HSE06-D3(BJ), ωB97M-V, r²SCAN+rVV10, in a triple-zeta basis, in PySCF, 7 runs (23 to 25 atoms): 293 to 390 s each on 16 vCPUs (AMD EPYC, Intel Xeon).", "single points of a molecule or a capped cluster in HSE06-D3(BJ), ωB97M-V, r²SCAN+rVV10, in a triple-zeta basis, in PySCF (2 atoms): 13 s on 8 vCPUs (Intel Xeon).", "search for open lines to the bond with the learned potential PET-MAD and D3(BJ) (82 atoms): 319 s on 16 vCPUs (AMD EPYC).", "first guesses at the step's saddles with the learned potential PET-MAD and D3(BJ) (82 atoms): 114 s on 16 vCPUs (Intel Xeon).", "relaxations with a learned potential, and not DFT (82 atoms): 30 s on one shared H100.", "checks of the proposed structures with the learned potential PET-MAD and D3(BJ) (82 atoms): 16 s on 8 vCPUs (AMD EPYC).", "search for an intact product with the learned potential PET-MAD and D3(BJ) (82 atoms): 323 s on 16 vCPUs (AMD EPYC)."]}